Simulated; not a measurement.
{"series": "Loss of NSi2H6 from M(NMe2)3(NSi2H6) as a radical, in the gas", "what_changes": "the central atom, M", "about": "These values are gathered from the members' own records, and the series may have further members that aren't given here. A pair of members is compared in the methods that have both. The methods disagree on it if two put it in opposite orders, each by more than any stated margin, and it's otherwise too close to tell if one is within that margin. Signs are counted likewise. A percentage is null where the mean size is within the margin. Agreement between methods doesn't show that they're right.", "quantities": [{"quantity": "the reaction's enthalpy at 298 K, in kJ/mol", "methods_and_checks": [{"for": ["Ti(NMe2)3(NSi2H6)", "Zr(NMe2)3(NSi2H6)", "Hf(NMe2)3(NSi2H6)"], "about": "Single points, in Gaussian bases, on PBE0-D3(BJ) structures, with shared vibrational and spin–orbit terms. CCSD(T) is in a triple-zeta basis, with MP2's correction to quadruple zeta. A member may never have been made. The check that follows covers only the members that are marked as within it. On 30 measured transition metals' bond enthalpies (nearly all to F, Cl or methyl, and none of them to Zr or Hf), ωB97M-V is off by a mean of 18 kJ/mol (4.8%), and passes the marks that were set beforehand."}, {"for": ["Si(NMe2)3(NSi2H6)"], "about": "Single points, in Gaussian bases, on PBE0-D3(BJ) structures, with shared vibrational and spin–orbit terms. CCSD(T) is in a triple-zeta basis, with MP2's correction to quadruple zeta. A member may never have been made. The check that follows covers only the members that are marked as within it. On 36 measured main-group bond enthalpies (nearly all to H, halogens or alkyls, and none of them to Ga or In), ωB97M-V is off by a mean of 10 kJ/mol (3.1%), and passes the marks that were set beforehand."}], "members": [{"member": "Ti(NMe2)3(NSi2H6)", "note": "ωB97M-V's reaction energy is 35 kJ/mol below CCSD(T)'s 461 (both electronic), so the main value is unsure.", "ωB97M-V": 415.8, "PBE0-D3(BJ)": 415.9, "r²SCAN-D4": 419.0, "ωB97M(2)": 442.4, "CCSD(T)": 450.6}, {"member": "Zr(NMe2)3(NSi2H6)", "ωB97M-V": 472.7, "PBE0-D3(BJ)": 455.4, "r²SCAN-D4": 439.8, "ωB97M(2)": 476.4, "CCSD(T)": 476.5}, {"member": "Hf(NMe2)3(NSi2H6)", "ωB97M-V": 497.6, "PBE0-D3(BJ)": 477.7, "r²SCAN-D4": 464.3, "ωB97M(2)": 502.1, "CCSD(T)": 501.1}, {"member": "Si(NMe2)3(NSi2H6)", "ωB97M-V": 512.6, "PBE0-D3(BJ)": 482.0, "r²SCAN-D4": 462.1, "ωB97M(2)": 510.2, "CCSD(T)": 507.0}], "agreement": {"margin": 4.0, "all methods": {"on_each_member's_sign": {"agree": 4, "disagree": 0}, "on_each_pair's_order": {"agree": 5, "disagree": 0, "too_close_to_tell": 1}}, "PBE0-D3(BJ) against ωB97M-V": {"on_each_member's_sign": {"agree": 4, "disagree": 0}, "on_each_pair's_order": {"agree": 6, "disagree": 0}, "mean_difference": -16.9, "mean_absolute_difference_as_percent_of_the_mean_size": 3.6, "mean_absolute_difference_in_changes_between_members_as_percent_of_their_mean_size": 30.0}, "r²SCAN-D4 against ωB97M-V": {"on_each_member's_sign": {"agree": 4, "disagree": 0}, "on_each_pair's_order": {"agree": 5, "disagree": 0, "too_close_to_tell": 1}, "mean_difference": -28.4, "mean_absolute_difference_as_percent_of_the_mean_size": 6.3, "mean_absolute_difference_in_changes_between_members_as_percent_of_their_mean_size": 51.2}, "ωB97M(2) against ωB97M-V": {"on_each_member's_sign": {"agree": 4, "disagree": 0}, "on_each_pair's_order": {"agree": 6, "disagree": 0}, "mean_difference": 8.1, "mean_absolute_difference_as_percent_of_the_mean_size": 2.0, "mean_absolute_difference_in_changes_between_members_as_percent_of_their_mean_size": 27.8}, "CCSD(T) against ωB97M-V": {"on_each_member's_sign": {"agree": 4, "disagree": 0}, "on_each_pair's_order": {"agree": 6, "disagree": 0}, "mean_difference": 9.12, "mean_absolute_difference_as_percent_of_the_mean_size": 2.5, "mean_absolute_difference_in_changes_between_members_as_percent_of_their_mean_size": 38.5}}}, {"quantity": "the length of the bond that breaks, in Å", "methods_and_checks": ["Relaxed in PBE0-D3(BJ), in the DFT code. On 33 measured gas-phase bond lengths, PBE0-D3(BJ) is off by a mean of 0.009 Å (0.5%), and passes the marks that were set beforehand."], "members": [{"member": "Ti(NMe2)3(NSi2H6)", "PBE0-D3(BJ)": 1.939}, {"member": "Zr(NMe2)3(NSi2H6)", "PBE0-D3(BJ)": 2.117}, {"member": "Hf(NMe2)3(NSi2H6)", "PBE0-D3(BJ)": 2.088}, {"member": "Si(NMe2)3(NSi2H6)", "PBE0-D3(BJ)": 1.737}]}]}